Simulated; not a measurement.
{"formula": "Ba2MgPtO6", "space_group": "Fm-3m", "property": "magnetic moments under pressure", "method": {"name": "r²SCAN, from cells of slightly less and more volume with the shape and atoms relaxed, at 0 K", "program": "dft", "known_error": "In our tests of r²SCAN on three strongly magnetic metals, the net moment's fall with pressure was within 12% of the measured one in two of them, but three times too small in YFe₂, and in 29 crystals whose d ln m/d ln V was 1 or more, another meta-GGA found no magnetic order in half, and typically differed by a factor of two in the rest."}, "notes": ["The values leave out spin–orbit coupling.", "The remaining notes are on the crystal's structure and ground state.", "Without a U, r²SCAN can turn an insulating oxide or halide with moments into a metal.", "The magnetic orders were compared without spin–orbit coupling, which is strong on Pt, and can change which is lowest.", "r²SCAN can give a metal moments that are too large, or that the real one lacks, and can choose the wrong order."], "caution": "The crystal's structure or ground state is in some doubt; see the notes after the results.", "structure": {"cell": {"a": 8.09}, "sites": [["Ba", "8c", 0.25, 0.25, 0.25], ["Mg", "4a", 0, 0, 0], ["Pt", "4b", 0.5, 0.5, 0.5], ["O", "24e", 0.2579, 0, 0]], "relaxed_in": "r²SCAN", "starting_structure": "a calculated one from the Alexandria database"}, "values": {"log_moment_slope_with_log_volume": 0.05, "hydrostatic_bulk_modulus_GPa": 131}, "ground_state": {"method": "r²SCAN", "program": "dft", "energy_above_hull_meV_per_atom": 0, "magnetic_order": "ferromagnetic"}, "notes_on_the_results": {"notes": ["With 2% less and more volume (steps of 0.02 in ln V), and the shape and atoms relaxed, in the same magnetic order, the pressure changes by +2.76 and −2.50 GPa, which is a bulk modulus of 131 GPa.", "The integral of the spin density's size, which is 0.21 μB per atom, changes by −0.09% when squeezed and by +0.09% when stretched, so d ln m/d ln V is 0.05. The net moment doesn't change.", "The remaining notes are on the crystal's structure and ground state.", "By the formula's charges, its Pt has four 5d electrons, and in an octahedron spin–orbit coupling usually leaves such an ion with no moment (J = 0). So the real crystal may well have no moments on Pt, and no order of them. In our tests K₂OsBr₆ and Ba₂YIrO₆ kept their moments even with the coupling, though both are really non-magnetic (Warzanowski et al., doi:10.1103/PhysRevB.108.125120, 2023; and Hammerath et al., arXiv:1707.06027, 2017)."]}, "run_times": {"this_property": ["r²SCAN relaxation in a fixed cell, 3 runs (10 atoms, 9×9×9 k-mesh, spin-polarised): from 10 s (1 step) to 13 s (3 steps) on 16 vCPUs (AMD EPYC), summing to 34 s."]}}